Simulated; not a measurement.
{"formula": "MgNiBi", "space_group": "F-43m", "property": "surface energy and work function", "of": {"face": "(1 0 0)", "terminations": ["Ni, with MgBi at 1.55 Å beneath it as cut", "MgBi, with Ni at 1.55 Å beneath it as cut"]}, "method": {"name": "r²SCAN on a slab", "program": "dft", "known_error": "In our r²SCAN tests, work functions were 0.2 eV too low on average and up to 0.7 (37 faces of 16 crystals), and five elements' mean surface energies within 21% of measurement; compounds' are untested."}, "notes": ["The slab has no spin, so any moment that Ni would take up at the face is left out.", "The surface stress is rough: in our test on one face of a metal, it went from 0.8 to 1.9 N/m with the mesh and the thickness.", "The cut breaks 10.4 Mg–Bi (3.10 Å), 10.4 Mg–Ni (2.68 Å) and 10.4 Ni–Bi (2.68 Å) bonds per nm², for the two new faces together.", "The slab's two sides differ, so its energy and stress are their means, and any pair of numbers is in the order of the terminations.", "The slab is bare and stoichiometric. A learned potential (PET-OMat) chose its cut and starting positions, from which r²SCAN relaxed it, with its middle held. A reconstruction may have been missed, and no other thickness was tried.", "The values leave out spin–orbit coupling."], "structure": {"cell": {"a": 6.2}, "sites": [["Mg", "4a", 0, 0, 0], ["Ni", "4c", 0.25, 0.25, 0.25], ["Bi", "4b", 0.5, 0.5, 0.5]], "relaxed_in": "r²SCAN", "starting_structure": "a calculated one from the Materials Project", "slab": {"atoms": 15, "thickness_A": 15.5, "surface_cell": {"a": 4.38, "b": 4.38, "gamma": 90.0}}}, "values": {"mean_surface_energy_J_per_m2": 1.09, "work_function_eV": [4.03, 3.91], "mean_tensile_surface_stress_averaged_over_directions_N_per_m": 0.2, "outer_atoms_move_out_from_slab_middle_A": [{"Ni": -0.24}, {"Mg": -0.12, "Bi": 0.03}]}, "ground_state": {"method": "r²SCAN", "program": "dft", "energy_above_hull_meV_per_atom": 0, "magnetic_order": "none"}, "notes_on_the_results": {"notes": ["Another cut of this face gives 1.05 J/m²."]}, "run_times": {"this_property": ["The learned potential PET-OMat, first guess at the structure, which DFT may not use (3 atoms): 10 s on 4 vCPUs (AMD EPYC).", "The learned potential PET-OMat, screening and relaxations of candidate slabs, 3 runs (at most 112 atoms): from 25 s (1 face) to 81 s (7 faces) on 16 vCPUs, summing to 2.2 min.", "r²SCAN relaxation in a fixed cell (12 atoms, 81 k-points, cell with vacuum, 4 steps): 1.7 min on 4 vCPUs (AMD EPYC 7R43).", "r²SCAN relaxation in a fixed cell, 3 runs (cell with vacuum): from 18 s (15 atoms, 81 k-points, 3 steps) to 47 s (21 atoms, 54 k-points, 4 steps) on 16 vCPUs (AMD EPYC), summing to 97 s.", "r²SCAN single point, 5 runs: from 38 s (12 atoms, 169 k-points, cell with vacuum) to 1.8 min (3 atoms, 3,510 k-points) on 4 vCPUs, summing to 5.3 min.", "r²SCAN single point, 3 runs (cell with vacuum): from 23 s (15 atoms, 169 k-points) to 49 s (21 atoms, 117 k-points) on 16 vCPUs (AMD EPYC), summing to 1.9 min.", "Together these used 2.0 vCPU-hours.", "These runs were for 4 cuts of its faces together."]}}